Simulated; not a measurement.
{"material": "amorphous Zr₈₅Hf₁₅ oxide", "nominal_atomic_percent": {"Hf": 5.0, "O": 66.67, "Zr": 28.33}, "how_its_cells_were_made": "The learned potential PET-MAD-S 1.6 cooled 6 melts of about 99 atoms (starting temperature 3600 to 4000 K) at 78 to 240 K/ps, with its pressure corrected to DFT's, to 45% of their starting temperature, and then to 300 K in a few ps. VASP, in r²SCAN+rVV10 without spin, then relaxed each glass's atoms and volume at 0 K. Springs kept the hot anions from pairing. So fast a quench leaves more disorder than a real glass has, and the composition may really crystallise or unmix.", "cell": "Number 2 of 6. One cell's values scatter about the glass's.", "atoms_in_the_cell": {"Hf": 5, "O": 66, "Zr": 28}, "structure": {"method": "A learned potential's quench, last relaxed in r²SCAN+rVV10 by our DFT code.", "cubic_cell_side_angstrom": 10.712, "positions_angstrom": {"Hf": [[9.62, 6.73, 3.06], [7.88, 9.74, 1.7], [7.24, 6.57, 0.81], [2.0, 3.35, 7.11], [4.04, 6.06, 4.7]], "O": [[5.42, 8.88, 8.64], [8.5, 4.29, 7.98], [6.44, 5.26, 2.21], [4.45, 0.59, 1.35], [2.19, 6.73, 4.07], [8.24, 9.88, 8.38], [10.52, 6.48, 5.02], [3.31, 7.56, 9.07], [5.26, 6.43, 0.13], [1.71, 10.56, 1.77], [0.97, 1.54, 6.78], [2.86, 2.5, 8.82], [2.79, 4.6, 5.48], [7.79, 6.94, 7.01], [5.59, 3.75, 7.69], [0.17, 4.05, 6.07], [9.57, 4.57, 3.79], [7.95, 6.3, 4.5], [10.06, 8.62, 6.56], [6.49, 8.69, 0.58], [7.33, 4.66, 10.3], [9.2, 0.85, 6.23], [2.86, 5.11, 0.51], [7.99, 3.0, 2.27], [3.51, 2.21, 6.16], [3.89, 5.67, 2.73], [2.42, 2.29, 0.55], [8.12, 7.81, 2.29], [6.6, 1.42, 6.55], [2.0, 9.81, 7.17], [9.02, 5.54, 1.4], [8.45, 1.96, 8.94], [5.34, 7.8, 3.89], [3.94, 0.67, 3.9], [1.48, 1.28, 3.98], [2.26, 4.94, 8.39], [9.78, 9.96, 0.85], [2.05, 7.26, 6.82], [4.46, 3.02, 2.54], [1.54, 7.78, 0.25], [7.53, 0.82, 0.74], [5.4, 2.89, 0.16], [0.59, 5.77, 2.39], [4.5, 10.31, 6.69], [0.19, 0.49, 9.44], [10.26, 1.57, 1.9], [0.61, 10.17, 5.14], [3.09, 10.12, 10.0], [10.17, 6.21, 7.97], [4.89, 7.14, 6.29], [7.03, 9.57, 5.77], [0.22, 8.68, 8.95], [5.65, 1.14, 9.09], [0.28, 3.31, 8.49], [8.51, 7.0, 9.96], [6.36, 10.46, 3.01], [3.0, 9.12, 4.73], [8.84, 10.52, 3.45], [10.12, 3.3, 0.05], [3.68, 8.37, 1.68], [8.19, 3.64, 5.68], [6.5, 2.21, 4.12], [0.12, 8.41, 3.23], [0.52, 5.54, 10.24], [5.59, 4.7, 4.87], [1.34, 3.48, 2.88]], "Zr": [[7.65, 0.58, 4.9], [2.75, 1.79, 2.51], [6.33, 10.48, 7.79], [1.13, 9.7, 10.66], [2.28, 6.65, 1.8], [0.06, 10.39, 7.35], [4.6, 8.35, 10.48], [3.87, 1.29, 10.1], [9.35, 5.07, 9.69], [1.6, 3.76, 10.04], [5.37, 2.92, 5.94], [3.71, 8.54, 7.3], [7.41, 4.22, 3.77], [1.04, 8.18, 5.27], [4.39, 9.5, 3.19], [10.03, 3.58, 2.06], [1.42, 6.78, 8.85], [9.45, 1.23, 10.65], [9.57, 2.65, 7.16], [6.04, 1.7, 2.06], [0.17, 10.58, 3.13], [6.67, 7.65, 5.42], [9.09, 5.49, 6.24], [4.75, 4.65, 1.18], [6.72, 3.11, 9.16], [2.6, 0.41, 5.56], [1.08, 4.86, 4.35], [9.0, 8.05, 8.29]]}}, "density": {"method": "The volume that VASP's r²SCAN+rVV10 gave after the learned potential's quench.", "known_error": "It was 4% from the measured density (root mean square) in 45 oxide glasses and dense films.", "g_per_cm3": 6.08}, "thermal_conductivity": {"method": "Calculated by the harmonic theory of Allen and Feldman, in r²SCAN+rVV10 without spin, by our plane-wave PAW DFT code. That relaxed the cell's atoms again at its volume, to 0.003 eV/Å, and found its force constants by perturbation theory, at 500 eV and Γ. They were interpolated to 4×4×4 wavevectors, with the long-ranged forces of the Born charges. A mode's diffusivity sums its couplings to the others by the heat flux, and we gave that sum's delta function a Gaussian's standard deviation of 1.2 meV, which is four spacings of the lower half of the modes. The modes have Bose–Einstein statistics, and the structure is frozen at every temperature. Anharmonicity, the long free paths of sound waves, any electrons' heat and a film's interfaces are left out.", "known_error": "It usually reads low, and it failed its check on films. For about 55 bulk oxide glasses at room temperature, it gave a median 0.8 of the measured value, and 0.65 to 1.1 for eight in ten. About a quarter of those were measured as diffusivities, which we multiplied by our own heat capacities. For 19 oxide and nitride films the median was 0.8 too, but that range was 0.5 to 1.6, and it predicted the changes between one laboratory's films no better than assuming none. In–Zn and In–Ga–Zn oxides read 0.45 to 0.75, and no oxide of Hf or Zr could be checked. Other temperatures are nearly unchecked, and the cold values can be much lower still, as Si₃N₄'s was at 100 K.", "at_300_k_w_per_m_k": 0.995, "along_x_y_and_z_at_300_k_w_per_m_k": [0.988, 1.03, 0.963], "by_temperature_w_per_m_k": {"100 K": 0.462, "150 K": 0.669, "200 K": 0.818, "250 K": 0.922, "300 K": 0.995, "400 K": 1.08, "500 K": 1.13, "600 K": 1.16}}, "dielectric_response": {"method": "Perturbation theory in r²SCAN+rVV10 by our DFT code, on a shifted 2×2×2 mesh, with the ions' part from the harmonic modes at Γ. One soft mode can dominate that part in a cell.", "known_error": "These weren't themselves checked against measurements. In 356 oxide cells both constants were a median 2% above those of a method in VASP, whose static constant erred by about 25% against measured oxides. That one was 1.6 to 1.8 times too high for five of nine films with much La or Zr, and only 0.4 to 0.6 of the four highest measured constants, those of Nb₂O₅, SrTa₂O₆, LaLuO₃ and a bismuth borate.", "electronic_dielectric_constant": 4.7, "static_dielectric_constant": 21.8, "mean_born_charges_e": {"Hf": 5.13, "O": -2.59, "Zr": 5.19}}, "notes_on_the_results": {"remarks": ["1 of the 6 melts showed Bragg peaks at first, and ended amorphous only when cooled again, faster."]}, "run_times": ["r²SCAN+rVV10 relaxation, perturbation theory with a field and Allen–Feldman sums in our DFT code (99 atoms): 615 s on 16 vCPUs (AMD EPYC)."]}